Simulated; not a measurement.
{"formula": "KCaPuBr6", "space_group": "P-31c", "property": "relaxed structure and formation energy", "method": {"name": "r²SCAN+U (U = 1 eV on Pu)", "program": "dft", "known_error": "On 18 oxides and halides of Np and Pu in our tests, each left out of the fit of its elements' energies, it missed measured formation enthalpies by 0.04 eV per atom on average, but, partly against estimated enthalpies, it put some halides 0.05 to 0.27 too low."}, "notes": ["A learned potential took the relaxation's first steps, and DFT finished it. No distortion of lower symmetry was looked for, except any that an order of spins or orbitals brings, so the crystal may be unstable against one.", "The values with spin–orbit coupling rest on a further run, with no atom moved and the spins started along c. All the others leave it out.", "The hull is built from a list of measured and predicted phases of these elements, in the same method. Most of those were relaxed by a learned potential and then loosely by DFT, which in a few left the potential's cell as it was.", "The energies of the metals with a U, and of O₂, F₂ and Cl₂, each have a shift that is fitted to measured formation enthalpies.", "The density takes Pu's mass number as 244.", "The formation energy is relative to bcc K, fcc Ca, Pu's fitted energy and solid Br₂.", "Our list of phases has no other structure of this formula, so none was compared.", "The moments on plutonium are the spins alone, without the orbital moment, which opposes the spin and is usually as large or larger. The real moments on plutonium, and their order, may be quite different, or they may vanish. With five 5f electrons plutonium's real moment is about 1 μB at most, and with six it is zero, so a larger spin here doesn't mean a larger real moment.", "Plutonium has no stable isotope, so this crystal is radioactive.", "The formation energy isn't corrected for spin–orbit coupling.", "In our tests on NpO₂ and PuO₂, the gap in r²SCAN+U was 0.9 to 1.4 eV too narrow (against the measured gaps in McCleskey et al., J. Appl. Phys. 113, 013515, 2013).", "With spin–orbit coupling a gap in r²SCAN+U is usually too narrow, so it needn't be nearer the real one than the gap without.", "r²SCAN+U can choose the wrong magnetic order, or give one to a crystal that really has none."], "caution": "Some of these results are doubtful; see the notes after them.", "structure": {"cell": {"a": 7.505, "c": 13.991}, "sites": [["K", "2b", 0, 0, 0], ["Ca", "2c", "1/3", "2/3", 0.25], ["Pu", "2d", "2/3", "1/3", 0.25], ["Br", "12i", 0.0007, 0.3647, 0.6336]], "relaxed_in": "r²SCAN+U (U = 1 eV on Pu)", "before_relaxation": {"source": "a calculated one from the Alexandria database", "space_group": "P-31c", "cell": {"a": 7.558, "c": 14.291}, "sites": [["K", "2b", 0, 0, 0], ["Ca", "2c", "1/3", "2/3", 0.25], ["Pu", "2d", "2/3", "1/3", 0.25], ["Br", "12i", 0.0027, 0.367, 0.6363]]}}, "values": {"formation_energy_eV_per_atom": -2.11, "energy_above_hull_meV_per_atom": 7, "band_gap_eV": 2.0, "gap_is_direct": true, "least_direct_gap_eV": 2.0, "density_g_per_cm3": 3.91, "volume_Å3_per_atom": 37.92, "magnetic_order": "ferromagnetic", "kind_of_order_is_decided_in_this_method": false, "net_moment_μB_per_formula_unit": 5.0, "band_gap_with_spin_orbit_eV": 1.85, "dimensions_of_bonding": 3, "is_polar": false, "nearest_neighbours_Å": {"Pu–Br": 2.89, "Ca–Br": 2.9, "K–Br": 3.31}, "neighbours": {"K": "6 Br at 3.31 Å [KBr₆ octahedron]", "Ca": "6 Br at 2.90 Å [CaBr₆ octahedron, angles 83 to 95°]", "Pu": "6 Br at 2.89 Å [PuBr₆ octahedron, angles 83 to 95°]", "Br": "1 Pu at 2.89 Å, 1 Ca at 2.90 Å and 1 K at 3.31 Å"}, "lowest_mixture_of_other_formulas": [{"formula": "K2PuBr5", "space_group": "Pnma", "share_of_atoms": 0.444, "formation_energy_eV_per_atom": -2.038, "structure_is_by_analogy": true}, {"formula": "CaBr2", "space_group": "R-3m", "share_of_atoms": 0.333, "formation_energy_eV_per_atom": -2.313, "structure_is_from": "Alexandria"}, {"formula": "PuBr3", "space_group": "C2/m", "share_of_atoms": 0.222, "formation_energy_eV_per_atom": -1.983, "structure_is_from": "the Materials Project"}], "energy_above_that_mixture_meV_per_atom": 7}, "notes_on_the_results": {"notes": ["Through its 6 Br, Ca shares edges with 3 Pu. Through its 6 Br, Pu shares edges with 3 Ca. That count leaves out K.", "The CaBr₂ in the mixture lies 8 meV per atom below a measured form, which is in space group Pnnm (COD 4031227).", "The magnetic order is undecided, since the lowest states are too close to rank with confidence. The spins lie 7.5 Å or more apart and hardly couple, so they would be paramagnetic at all but the lowest temperatures.", "An order of the f orbitals strains the crystal by up to 0.2% and shifts atoms by up to 0.02 Å, which is averaged out in the structure that is given.", "Occupations of the f shells' natural orbitals, out of 1 for each spin, with U = 1 eV on Pu: Pu, majority 1.00 × 2, 0.99 × 3, 0.07 × 2 and minority 0.04 × 2, 0.03, 0.01 × 3, 0.00. These 5f orbitals are found without spin–orbit coupling, which would mix them, so the real states are combinations of them.", "The electrons with a U may settle in several states, and this is the lowest that a search found in this cell. The orbitals with a U have less symmetry than the starting structure, and the atoms were free to follow.", "The band gap is direct, at M. Both edges of the gap belong to the majority spin. The valence bands are as high at L, to within 0.01 eV."]}, "run_times": {"relaxation_and_ground_state": ["The learned potential PET-OMat, first guess at the structure, which DFT may not use (18 atoms): 11 s on 4 vCPUs (AMD EPYC).", "r²SCAN+U single point, 14 runs (18 atoms, spin-polarised): from 53 s (8 k-points, light settings) to 15 min (18 k-points) on 4 vCPUs (Intel Xeon), summing to 62 min.", "r²SCAN+U single point, 8 runs (spin-polarised, light settings): from 24 s to 46 s (both of those: 36 atoms, 8 k-points) on 16 vCPUs, summing to 4.6 min.", "r²SCAN+U search for the lowest filling of the orbitals, 3 runs (18 atoms, 4 k-points, spin-polarised, light settings): 45 s to 7.3 min each on 4 vCPUs (Intel Xeon), summing to 14 min.", "r²SCAN+U relaxation, 5 runs (18 atoms, spin-polarised): from 94 s (18 k-points, 2 steps) to 10 min (18 k-points, 10 steps) on 16 vCPUs, summing to 21 min.", "r²SCAN+U relaxation, with its SCF unconverged (18 atoms, 18 k-points, spin-polarised, 5 steps): 8.4 min on 16 vCPUs (Intel Xeon).", "r²SCAN+U single point with band energies, 3 runs (18 atoms, spin-polarised): from 51 s (8 k-points, bands at 15 k-points) to 2.2 min (60 k-points, bands at 64 k-points) on 16 vCPUs, summing to 4.1 min.", "r²SCAN+U+SOC single point with band energies, 2 runs (18 atoms, 8 k-points): 7.5 min (bands at 15 k-points) and 22 min (with a search for the band edges over many further k-points) on 16 vCPUs.", "Together these used 23 vCPU-hours."]}}